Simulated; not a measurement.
{"formula": "Ba4Y2Cu6O13", "space_group": "Pmmm", "property": "orbital make-up of the electronic states", "method": {"name": "r²SCAN, with Löwdin's projections of the states", "program": "our DFT code", "known_error": "In our tests on 61 crystals, our DFT code and VASP agreed within 0.05 eV on a centre and 1 point on a share nine times in ten, but another choice of orbitals often changes a share by 10 to 60% of itself, and typically moves a centre by 0.1 eV, or by 0.3 for an early metal's d and 0.7 for a metal's p."}, "notes": ["Our DFT code projects the states on free atoms' orbitals, made orthogonal by Löwdin's method, and our own script averages over energy, so counts and shares are approximate.", "A shell's centre is the mean energy of the middle 80% of its filled states, over all its element's atoms, and its marks are the means around their 10% and 90% points. Its count includes its share of the bonds, so a formally empty shell has one too.", "What a shell has below the lowest energy that is counted, as in the 2s bands of N, O and F, is left out, so its count can be short.", "Energies are from the Fermi level, and states are counted down to −12 eV, or −17 for Ba 5p. A shell may have gaps between its marks, so its centre is a mean and needn't be a level. Weight in a distant band can pull a mark far out, and the centre too.", "Densities of states are of both spins, and are converged to about 5%, except beside narrow peaks and in dips. Those at the Fermi level are averaged over about 0.1 eV, so beside a steep edge they take in its tail.", "The rest of the states lies in shells that aren't named, such as most elements' outer s, or in no orbital, as between the atoms. Most metals' empty p shells aren't projected on, so their neighbours' counts and shares take in part of that weight.", "The empty d shell of Ba is projected on for the shares, and not for the counts.", "The d shells of Ba and Y are wide enough to take in part of the neighbours' states, so their weight in the filled states and at the Fermi level can be too high.", "These states are calculated without spin–orbit coupling, which would split Ba 5p.", "The remaining notes are on the crystal's structure and ground state.", "r²SCAN binds monovalent Cu in oxides too weakly against divalent Cu and the metal, by about 0.1 eV for each Cu atom in our test against measurement. So it makes Cu₂O unstable against CuO and Cu, though the real one is stable.", "Without a U, r²SCAN can turn an insulating oxide or halide with moments into a metal.", "r²SCAN can give a metal moments that are too large, or that the real one lacks, and can choose the wrong order."], "caution": "The crystal's structure or ground state is in some doubt; see the notes after the results.", "structure": {"cell": {"a": 3.867, "b": 7.659, "c": 11.747}, "sites": [["Ba", "4u", 0, 0.2436, 0.3119], ["Y", "2m", 0, 0.251, 0], ["Cu", "1d", 0.5, 0, 0.5], ["Cu", "1h", 0.5, 0.5, 0.5], ["Cu", "2s", 0.5, 0, 0.1399], ["Cu", "2t", 0.5, 0.5, 0.1404], ["O", "1c", 0, 0, 0.5], ["O", "2q", 0, 0, 0.122], ["O", "2r", 0, 0.5, 0.1218], ["O", "2s", 0.5, 0, 0.3413], ["O", "2t", 0.5, 0.5, 0.3491], ["O", "4v", 0.5, 0.2501, 0.1215]], "relaxed_in": "r²SCAN", "starting_structure": "a calculated one from the Materials Project"}, "values": {"filled_shells": {"Ba 5p": {"electrons_per_atom": 5.9, "centre_eV": -11.36, "lower_mark_eV": -11.7, "upper_mark_eV": -10.2}, "Y 4d": {"electrons_per_atom": 1.2, "centre_eV": -3.76, "lower_mark_eV": -6.0, "upper_mark_eV": -1.6}, "Cu 3d": {"electrons_per_atom": 9.3, "centre_eV": -2.61, "lower_mark_eV": -4.9, "upper_mark_eV": -0.9}, "O 2p": {"electrons_per_atom": 5.2, "centre_eV": -2.92, "lower_mark_eV": -5.4, "upper_mark_eV": -0.8}}, "states_at_the_fermi_level_per_eV_per_atom": 0.26, "mean_states_per_eV_per_atom_in_ranges_from_the_fermi_level": {"−1.5 to 0 eV": 0.82, "−0.3 to 0 eV": 0.61, "0 to 0.3 eV": 0.094, "0 to 1.5 eV": 0.1}, "shares_at_the_fermi_level_percent": {"O 2p": 52, "Cu 3d": 42, "Ba 5d": 2, "the rest": 4}, "states_at_the_fermi_level_per_eV_per_atom_of_its_element": {"Ba 5d": 0.039, "Y 4d": 0.003, "Cu 3d": 0.45, "O 2p": 0.26}}, "ground_state": {"method": "r²SCAN", "program": "our DFT code", "energy_above_hull_meV_per_atom": 4, "magnetic_order": "antiferromagnetic"}, "notes_on_the_results": {"notes": ["Within 1.5 eV of the Fermi level the density of states, per eV and atom and averaged over about 0.1 eV, is highest (1.47) at the lower end of that range. Within 1.5 eV of the Fermi level it is lowest (0.049) at +0.30 eV.", "The remaining notes are on the crystal's structure and ground state.", "Learned potentials relaxed some other structures of this formula and put them higher, and DFT didn't calculate them, so one may still be lower."]}, "run_times": {"this_property": ["Our DFT code, r²SCAN single point with density of states (50 atoms, 75 k-points, 486-point k-mesh for the density of states, spin-polarised): 11 min on 16 vCPUs (AMD EPYC).", "Our DFT code, r²SCAN single point with density of states (50 atoms, 75 k-points, 486-point k-mesh for the density of states, spin-polarised): 4.2 min on 32 vCPUs (AMD EPYC).", "Together these used 5.2 vCPU-hours.", "Of these, the runs added for the analysis of the shells (methods run: r²SCAN) used 3.0 vCPU-hours.", "Of these, the runs added for the analysis of the Fermi level (methods run: r²SCAN) used 2.2 vCPU-hours.", "A calculation may also rest on runs that weren't added for it."]}}